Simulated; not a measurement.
{"formula": "C39H31NO4S", "space_group": "P1", "property": "spin–orbit splittings at the band edges", "method": {"name": "r²SCAN with spin–orbit coupling", "program": "dft", "known_error": "In our tests on 11 semiconductors with no atom heavier than tellurium, r²SCAN's split-off energies were typically 5% under the measured ones (in Carrier and Wei, arXiv:cond-mat/0403409), while its gaps are usually too narrow, and its spin splittings have had only one test against measurement (Sakano et al., arXiv:1205.3005)."}, "notes": ["The bands, and so the gap, were made self-consistent with spin–orbit coupling, with no atom moved.", "Coordinates of k are in the reciprocal axes of the conventional cell.", "The remaining notes are on the crystal's structure and ground state.", "In a crystal of molecules, the gap in r²SCAN+rVV10 was typically 35 to 45% narrower than by G₀W₀ in our tests."], "structure": {"cell": {"a": 9.402, "b": 10.062, "c": 10.055, "alpha": 114.54, "beta": 115.58, "gamma": 94.39}, "sites": [["C", "1a", 0, 0, 0], ["C", "1a", 0.0071, 0.9284, 0.5964], ["C", "1a", 0.0258, 0.2177, 0.868], ["C", "1a", 0.0703, 0.5383, 0.4479], ["C", "1a", 0.0547, 0.3381, 0.8434], ["C", "1a", 0.0944, 0.6913, 0.5531], ["C", "1a", 0.1646, 0.1447, 0.8811], ["C", "1a", 0.2022, 0.3497, 0.8292], ["C", "1a", 0.2092, 0.929, 0.338], ["C", "1a", 0.2693, 0.8121, 0.3557], ["C", "1a", 0.2667, 0.2323, 0.844], ["C", "1a", 0.2682, 0.1657, 0.0613], ["C", "1a", 0.2749, 0.4504, 0.7985], ["C", "1a", 0.3159, 0.0559, 0.3684], ["C", "1a", 0.3706, 0.9312, 0.0215], ["C", "1a", 0.3989, 0.209, 0.8208], ["C", "1a", 0.4033, 0.0893, 0.0827], ["C", "1a", 0.4092, 0.4284, 0.7766], ["C", "1a", 0.4348, 0.8208, 0.4055], ["C", "1a", 0.4695, 0.3086, 0.7858], ["C", "1a", 0.4825, 0.0693, 0.4234], ["C", "1a", 0.4968, 0.6906, 0.4161], ["C", "1a", 0.5, 0.8682, 0.0534], ["C", "1a", 0.541, 0.9521, 0.4423], ["C", "1a", 0.568, 0.1823, 0.1775], ["C", "1a", 0.6636, 0.9624, 0.1485], ["C", "1a", 0.6977, 0.1199, 0.211], ["C", "1a", 0.7501, 0.6219, 0.7662], ["C", "1a", 0.793, 0.5411, 0.6461], ["C", "1a", 0.8116, 0.525, 0.23], ["C", "1a", 0.8074, 0.61, 0.9122], ["C", "1a", 0.8378, 0.6791, 0.3327], ["C", "1a", 0.861, 0.0492, 0.9077], ["C", "1a", 0.8792, 0.1531, 0.8603], ["C", "1a", 0.8933, 0.4496, 0.6724], ["C", "1a", 0.9292, 0.4553, 0.2865], ["C", "1a", 0.9059, 0.5169, 0.9378], ["C", "1a", 0.95, 0.4358, 0.8184], ["C", "1a", 0.9793, 0.7624, 0.4947], ["H", "1a", 0.0137, 0.9001, 0.9114], ["H", "1a", 0.0819, 0.9237, 0.3043], ["H", "1a", 0.1607, 0.4828, 0.4899], ["H", "1a", 0.2048, 0.7577, 0.6782], ["H", "1a", 0.1867, 0.7129, 0.3315], ["H", "1a", 0.2249, 0.5413, 0.7874], ["H", "1a", 0.2441, 0.8569, 0.9525], ["H", "1a", 0.3291, 0.2896, 0.1441], ["H", "1a", 0.4293, 0.6266, 0.4472], ["H", "1a", 0.4459, 0.1153, 0.8269], ["H", "1a", 0.4652, 0.502, 0.7471], ["H", "1a", 0.4813, 0.6085, 0.2936], ["H", "1a", 0.4728, 0.7457, 0.0079], ["H", "1a", 0.5649, 0.17, 0.45], ["H", "1a", 0.5716, 0.2924, 0.7641], ["H", "1a", 0.5948, 0.3057, 0.2288], ["H", "1a", 0.629, 0.7326, 0.5103], ["H", "1a", 0.6707, 0.9627, 0.4839], ["H", "1a", 0.6716, 0.6933, 0.7456], ["H", "1a", 0.7013, 0.4596, 0.1046], ["H", "1a", 0.7479, 0.5484, 0.5311], ["H", "1a", 0.7658, 0.9155, 0.1798], ["H", "1a", 0.7498, 0.7366, 0.2901], ["H", "1a", 0.7403, 0.0014, 0.8858], ["H", "1a", 0.7732, 0.1893, 0.8053], ["H", "1a", 0.7738, 0.6719, 0.0061], ["H", "1a", 0.8254, 0.1926, 0.2876], ["H", "1a", 0.9122, 0.3365, 0.2041], ["H", "1a", 0.9258, 0.3857, 0.5784], ["H", "1a", 0.951, 0.5077, 0.0515], ["H", "1a", 0.9695, 0.9631, 0.0748], ["O", "1a", 0.0952, 0.1961, 0.3477], ["O", "1a", 0.107, 0.9808, 0.7643], ["O", "1a", 0.3685, 0.3318, 0.4076], ["O", "1a", 0.9489, 0.0069, 0.5367], ["N", "1a", 0.1585, 0.1251, 0.1171], ["S", "1a", 0.2345, 0.1931, 0.3222]], "relaxed_in": "r²SCAN+rVV10", "starting_structure": "a measured one from the Crystallography Open Database"}, "values": {"r²SCAN_gap_without_the_coupling_eV": 2.61, "r²SCAN_gap_with_the_coupling_eV": 2.61, "valence_top_at": "zone-boundary point k = (0, 0.5, −0.5)", "conduction_bottom_at": "zone-boundary point k = (0, 0.5, 0)", "valence_spin_splitting_meV": 0, "valence_spin_splitting_coefficient_α_eV_Å": "under 0.05", "conduction_spin_splitting_meV": 0, "conduction_spin_splitting_coefficient_α_eV_Å": "under 0.05"}, "ground_state": {"method": "r²SCAN+rVV10", "program": "dft", "energy_above_hull_meV_per_atom": 208, "magnetic_order": "none"}, "notes_on_the_results": {"notes": ["Without the coupling, neither edge is a threefold level that lies clear of the other bands, so no split-off energy is given.", "Spins at the valence edge: the band's two branches lie within 1 meV of each other. Near the zone-boundary point k = (0, 0.5, −0.5) they have no splitting that is linear in k, or one with a coefficient under 0.05 eV Å.", "Spins at the conduction edge: the band's two branches lie within 1 meV of each other. Near the zone-boundary point k = (0, 0.5, 0) they have no splitting that is linear in k, or one with a coefficient under 0.05 eV Å."]}, "run_times": {"this_property": ["r²SCAN single point, 2 runs (76 atoms): 34 s (3×3×3 k-mesh) and 1.9 min (4×4×4 k-mesh) on 16 vCPUs (Intel Xeon).", "r²SCAN single point with band energies, 2 runs (76 atoms, 3×3×3 k-mesh): 36 s (bands at 14 k-points) and 2.1 min (bands at 68 k-points) on 16 vCPUs (Intel Xeon).", "r²SCAN+SOC single point with band energies (76 atoms, 3×3×3 k-mesh, with a search for the band edges over many further k-points): 7.0 min on 16 vCPUs (Intel Xeon).", "Together these used 3.3 vCPU-hours."]}}